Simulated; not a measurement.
{"material": "amorphous W₆₄Nb₃₆", "family": "amorphous metals", "design": {"base": "W", "second": "Nb", "second_percent": 36, "third": null, "third_percent": 0, "fourth": null, "fourth_percent": 0}, "nominal_atomic_percent": {"Nb": 36.0, "W": 64.0}, "method": "One cell of this glass, which learned potentials quenched from the melt and DFT then relaxed. One cell's values scatter about the glass's. So fast a quench leaves more disorder than a real glass has, and the composition may really crystallise or unmix. VASP then calculated the cells in r²SCAN at one k-point, without spin. A cell counts as relaxed if no force is over 0.15 eV/Å. For the moduli, our DFT code relaxed the atoms of this cell further, to a tolerance of 0.01 eV/Å, in r²SCAN at one k-point, at VASP's volume and with spin treated as in VASP. No atom moved by more than 0.02 Å. Our DFT code then relaxed the atoms again under each of six strains, at ±1%. A cell gives no moduli if an atom then moves by over 0.15 Å. One k-point is coarse for a metal, so a finer mesh could move the moduli either way. The moduli are Voigt's averages, an upper bound. Neighbours are counted within the mean of their solid-angle shells, and their means are over the atoms. The mean bond length averages each kind of bond's median. The formation energy is from the elements' crystals and molecules, whose runs had their own cutoff and k-meshes, with no correction.", "check_against_measurements": {"summary": "Against measurements on amorphous metals, this method's mean error, and its root-mean-square error in a change, were: density 3% high and 9% (31 cases); Young's modulus 9% low and 17% (58 cases, and 2 with no value). Over amorphous materials of all sorts, they were 1% high and 2% for 50 bond lengths, and 1% high and 13% for 53 coordination numbers. No formation energy or thermal conductivity was compared. Magnetisations were compared almost only for alloys rich in Fe, Co and Ni. The spins start parallel, so a dilute alloy can keep a moment here and really be no ferromagnet, as Co₄₅Y₅₅ did, with 0.12 T. Moduli for which DFT relaxed the atoms under strain, as here, weren't compared with measurements. In those that were, a learned potential proposed how the atoms shift, which relaxes them less fully, and so gives stiffer values. So this record's method is probably further below measured moduli, on average, than that comparison shows.", "properties": {"density": {"bar": "missed, with an error in a change of 9%, against a bar of 5.5% and 80% for predicting no change", "least_change_taken_as_resolved": "10%"}, "Young's modulus": {"bar": "unchecked", "least_change_taken_as_resolved": "22%"}}}, "atoms_in_the_cell": {"Nb": 36, "W": 64}, "density_g_per_cm3": 14.546, "youngs_modulus_gpa": 143.437, "mean_coordination": 12.86, "mean_bond_length_angstrom": 2.936, "formation_energy_ev_per_atom": 0.332, "bulk_modulus_gpa": 228.342, "shear_modulus_gpa": 51.4, "failures": [], "structure_from_the_learned_potential": {"cubic_cell_side_angstrom": 11.986, "positions_angstrom": {"Nb": [[4.506, 6.807, 1.245], [2.082, 4.245, 4.863], [1.607, 2.228, 7.317], [7.886, 8.658, 3.732], [8.419, 11.087, 8.018], [4.363, 0.225, 11.014], [10.858, 9.859, 8.254], [5.574, 9.944, 8.824], [1.534, 10.953, 3.149], [4.018, 2.67, 9.648], [9.741, 5.277, 1.705], [7.768, 5.467, 4.049], [5.998, 7.192, 10.755], [7.006, 2.749, 4.982], [9.253, 2.682, 0.491], [5.904, 4.872, 9.255], [1.851, 0.339, 5.486], [11.891, 9.547, 5.472], [0.075, 3.082, 2.304], [6.809, 0.321, 0.657], [8.729, 1.722, 7.173], [3.372, 4.731, 7.909], [4.114, 11.606, 1.807], [1.995, 7.326, 0.534], [3.491, 7.58, 9.298], [10.759, 4.108, 8.154], [7.191, 3.365, 1.969], [10.952, 11.977, 6.173], [8.195, 8.499, 8.617], [11.348, 0.722, 3.359], [6.029, 0.198, 6.371], [5.644, 7.227, 7.625], [5.25, 7.794, 4.426], [6.541, 0.652, 9.249], [2.688, 1.866, 3.252], [11.418, 2.653, 5.715]], "W": [[0.651, 8.437, 2.784], [9.095, 0.467, 10.417], [1.212, 8.248, 7.646], [4.937, 4.18, 3.323], [10.453, 7.059, 6.844], [7.803, 7.011, 6.189], [10.826, 4.951, 4.843], [2.46, 9.065, 4.943], [11.953, 11.421, 10.559], [8.404, 5.921, 8.927], [2.816, 10.253, 9.606], [8.352, 11.784, 5.025], [9.897, 9.728, 10.865], [10.68, 7.289, 9.366], [3.86, 0.359, 7.869], [2.938, 6.604, 3.477], [5.327, 5.096, 5.794], [8.433, 0.87, 2.711], [4.562, 2.125, 1.124], [8.577, 10.358, 1.15], [9.311, 9.43, 5.974], [10.244, 7.415, 4.282], [7.194, 10.101, 10.821], [10.205, 10.346, 3.377], [11.463, 2.246, 11.05], [2.345, 2.765, 11.933], [10.367, 4.977, 10.779], [0.998, 6.223, 9.877], [1.326, 0.597, 0.9], [8.649, 3.113, 9.45], [0.538, 4.756, 0.195], [10.383, 0.322, 0.811], [2.177, 10.137, 0.357], [0.727, 8.876, 10.331], [9.594, 7.978, 1.837], [3.897, 9.643, 6.969], [0.351, 5.877, 2.656], [7.037, 6.274, 1.675], [0.867, 5.372, 7.218], [1.219, 11.113, 7.808], [8.629, 7.402, 11.436], [5.637, 1.274, 3.441], [6.57, 2.516, 11.001], [1.116, 3.628, 9.538], [3.685, 9.097, 2.477], [11.647, 10.043, 0.999], [9.471, 2.947, 3.846], [6.426, 10.751, 3.393], [5.211, 4.482, 0.238], [7.791, 4.869, 11.462], [11.34, 7.285, 0.107], [5.973, 2.842, 7.631], [3.165, 5.237, 10.881], [4.59, 9.521, 11.573], [6.416, 8.891, 1.366], [0.771, 6.947, 5.12], [4.149, 11.214, 4.66], [11.176, 1.222, 8.64], [4.144, 2.326, 5.684], [6.628, 9.549, 6.156], [3.199, 6.847, 6.342], [8.354, 4.39, 6.635], [1.888, 0.961, 9.898], [2.729, 4.565, 1.803]]}}, "structure_relaxed_by_dft": {"cubic_cell_side_angstrom": 11.993, "positions_angstrom": {"Nb": [[4.501, 6.836, 1.22], [2.082, 4.259, 4.798], [1.673, 2.208, 7.321], [7.909, 8.694, 3.768], [8.359, 11.104, 7.953], [4.459, 0.206, 10.958], [10.858, 9.888, 8.27], [5.551, 9.945, 8.819], [1.452, 10.988, 3.111], [4.014, 2.685, 9.712], [9.766, 5.21, 1.741], [7.834, 5.416, 4.051], [6.088, 7.223, 10.723], [7.04, 2.692, 4.979], [9.227, 2.578, 0.456], [5.945, 4.852, 9.198], [1.84, 0.295, 5.501], [11.943, 9.554, 5.535], [0.03, 3.257, 2.524], [6.715, 0.311, 0.699], [8.668, 1.729, 7.168], [3.42, 4.809, 7.946], [3.93, 11.842, 1.717], [2.023, 7.423, 0.487], [3.568, 7.604, 9.429], [10.802, 4.138, 8.155], [7.195, 3.343, 2.014], [10.923, 0.011, 6.167], [8.179, 8.521, 8.553], [11.362, 0.725, 3.39], [5.945, 0.165, 6.385], [5.713, 7.227, 7.61], [5.373, 7.525, 4.25], [6.566, 0.621, 9.24], [2.603, 1.896, 3.277], [11.521, 2.624, 5.68]], "W": [[0.625, 8.49, 2.832], [9.178, 0.489, 10.319], [1.231, 8.16, 7.753], [4.933, 4.24, 3.354], [10.583, 7.118, 6.933], [7.948, 7.012, 6.161], [10.847, 4.966, 4.922], [2.529, 9.125, 4.906], [11.907, 11.421, 10.491], [8.417, 5.935, 8.953], [2.798, 10.232, 9.672], [8.226, 11.859, 5.027], [9.803, 9.77, 10.788], [10.64, 7.319, 9.449], [3.845, 0.371, 7.911], [2.887, 6.681, 3.403], [5.465, 5.027, 5.859], [8.413, 0.782, 2.701], [4.668, 2.291, 1.097], [8.534, 10.275, 1.164], [9.328, 9.48, 5.966], [10.284, 7.392, 4.324], [7.135, 10.095, 10.864], [10.252, 10.295, 3.405], [11.466, 2.312, 11.057], [2.323, 2.641, 0.016], [10.416, 4.952, 10.806], [0.992, 6.204, 9.831], [0.967, 0.624, 0.867], [8.69, 3.139, 9.442], [0.587, 4.774, 0.194], [10.331, 0.211, 0.815], [2.134, 10.279, 0.368], [0.682, 8.865, 10.35], [9.59, 7.932, 1.91], [3.829, 9.653, 7.029], [0.361, 5.928, 2.668], [7.011, 6.216, 1.712], [0.96, 5.167, 7.099], [1.222, 11.114, 7.815], [8.651, 7.399, 11.458], [5.578, 1.257, 3.425], [6.595, 2.529, 10.99], [1.147, 3.592, 9.565], [3.728, 9.223, 2.458], [11.562, 9.92, 0.894], [9.503, 2.895, 3.838], [6.273, 10.674, 3.278], [5.287, 4.557, 0.163], [7.866, 4.846, 11.493], [11.326, 7.278, 0.143], [5.921, 2.814, 7.581], [3.141, 5.216, 10.921], [4.575, 9.558, 11.609], [6.453, 8.792, 1.331], [0.888, 6.961, 5.208], [4.092, 11.274, 4.569], [11.216, 1.259, 8.632], [4.148, 2.37, 5.617], [6.575, 9.513, 6.092], [3.31, 6.924, 6.377], [8.351, 4.419, 6.689], [1.895, 0.89, 9.947], [2.707, 4.555, 1.793]]}}, "run_times": ["tight r²SCAN relaxation in our DFT code, 6 runs (100 atoms): 25 to 71 s each on 16 vCPUs (AMD EPYC).", "r²SCAN relaxations in our DFT code at a strain of each sign, 30 runs (100 atoms): 49 to 129 s each on 16 vCPUs (AMD EPYC, Intel Xeon)."]}